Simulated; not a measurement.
{"formula": "Mn2Se2S", "space_group": "R-3m", "property": "relaxed structure and formation energy", "method": {"name": "r²SCAN+rVV10", "program": "dft", "known_error": "On layered crystals in our tests, it missed measured formation enthalpies by 0.08 eV per atom and volumes by 1.9% on average. Its competing phases and elements may have used any of our builds. Put on one zero, their energies agreed within 0.13 meV per atom in nine of ten, but about one magnetic run in fifty ended in another state."}, "notes": ["A learned potential took the relaxation's first steps, and DFT finished it. No distortion of lower symmetry was looked for, except any that an order of spins or orbitals brings, so the crystal may be unstable against one.", "The hull is built from a list of measured and predicted phases of these elements, in the same method. Most of those were relaxed by a learned potential and then loosely by DFT, which in a few left the potential's cell as it was.", "In our tests the cohesive energies of 22 transition metals missed by 0.4 eV per atom on average, and a compound carries its elements' errors in proportion.", "The states at the Fermi level are averaged over about 0.1 eV.", "Our list of phases has no other structure of this formula, so none was compared.", "Without a U, r²SCAN+rVV10 can turn an insulating sulfide or selenide with moments into a metal, as r²SCAN did GaV₄S₈ in our tests, though most such metals had no gap in HSE06 either.", "r²SCAN+rVV10 can give a metal moments that are too large, or that the real one lacks, and can choose the wrong order.", "r²SCAN's large moments on Mn made several metals' volumes over 5% too large in our tests."], "caution": "Some of these results are doubtful; see the notes after them.", "values": {"formation_energy_eV_per_atom": -0.797, "energy_above_hull_meV_per_atom": 55, "cohesive_energy_eV_per_atom": 3.88, "band_gap_eV": 0.0, "states_at_fermi_level_per_eV_per_atom": 0.24, "unenhanced_sommerfeld_coefficient_mJ_per_K2_per_mol_of_atoms": 0.57, "density_g_per_cm3": 5.05, "volume_Å3_per_atom": 19.73, "magnetic_order": "ferromagnetic", "kind_of_order_is_decided_in_this_method": true, "net_moment_μB_per_formula_unit": 8.0, "dimensions_of_bonding": 2, "is_polar": false, "nearest_neighbours_Å": {"Mn–Se": 2.49, "Mn–S": 2.58}, "neighbours": {"Mn": "3 Se at 2.49 Å and 3 S at 2.58 Å [MnSe₃S₃ octahedron]", "Se": "3 Mn at 2.49 Å", "S": "6 Mn at 2.58 Å"}, "shortest_distances_of_other_pairs_Å": {"Mn–Mn": 3.58}, "lowest_mixture_of_other_formulas": [{"formula": "MnSe2", "space_group": "P-3m1", "share_of_atoms": 0.6, "formation_energy_eV_per_atom": -0.685, "structure_is_by_analogy": true}, {"formula": "MnS", "space_group": "F-43m", "share_of_atoms": 0.4, "formation_energy_eV_per_atom": -1.103, "structure_is_from": "the Materials Project"}], "energy_above_that_mixture_meV_per_atom": 55}, "structure": {"cell": {"a": 3.576, "c": 26.715}, "sites": [["Mn", "6c", 0, 0, 0.3912], ["Se", "6c", 0, 0, 0.2235], ["S", "3a", 0, 0, 0]], "relaxed_in": "r²SCAN+rVV10", "before_relaxation": {"source": "a calculated one from the Alexandria database", "space_group": "R-3m", "cell": {"a": 3.547, "c": 28.238}, "sites": [["Mn", "6c", 0, 0, 0.3876], ["Se", "6c", 0, 0, 0.2289], ["S", "3a", 0, 0, 0]]}}, "notes_on_the_results": {"notes": ["Through its 3 Se and 3 S, Mn shares edges with 9 Mn, and corners with 3 Mn (Mn–S–Mn 180°).", "The strongest bonds, judged by their lengths, form layers, and the shortest contact between those is Se–Se at 3.67 Å.", "The formation energy is relative to antiferromagnetic δ-Mn (lower in r²SCAN+rVV10 than its usual form), trigonal Se and orthorhombic S₈.", "The MnSe₂ in the mixture lies 50 meV per atom below a measured form, which is in space group Pa-3 (COD 1010097).", "The MnS in the mixture lies 13 meV per atom below its usual form, which is in space group Fm-3m (COD 9008675).", "The Mn ions lie on a symmetry axis and, by a rough count from the net moment, may have their d level partly filled, and no run started from a Jahn–Teller distortion that alternates from ion to ion. So r²SCAN+rVV10 could have missed a gap that needs such a distortion, or an order of the orbitals or charges.", "Its electrons could fill whole bands, but these overlap the next by at least 1.58 eV."]}, "run_times": {"relaxation_and_ground_state": ["The learned potential PET-OMat, first guess at the structure, which DFT may not use (5 atoms): 9 s on 4 vCPUs (AMD EPYC).", "r²SCAN+rVV10 single point, 8 runs (spin-polarised): from 6 s (5 atoms, 100 k-points) to 20 s (5 atoms, 1,024 k-points, light settings) on 4 vCPUs (AMD EPYC), summing to 88 s.", "r²SCAN+rVV10 single point, 6 runs (spin-polarised, light settings): from 7 s (10 atoms, 216 k-points) to 25 s (20 atoms, 256 k-points) on 16 vCPUs (AMD EPYC), summing to 71 s.", "r²SCAN+rVV10 relaxation, 6 runs (spin-polarised): from 11 s (5 atoms, 432 k-points, 8 steps) to 33 s (10 atoms, 225 k-points, 9 steps) on 16 vCPUs (AMD EPYC), summing to 1.7 min.", "r²SCAN+rVV10 single point with band energies, 3 runs (5 atoms, 968 k-points, spin-polarised): from 6 s (bands at 31 k-points) to 13 s (bands at 267 k-points) on 16 vCPUs (AMD EPYC), summing to 28 s.", "Together these used 60 vCPU-minutes."]}}